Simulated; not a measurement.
{"formula": "CaCuAu11", "space_group": "C2/m", "property": "relaxed structure and formation energy", "method": {"name": "r²SCAN", "program": "dft", "known_error": "On alloys and other crystals with few anions or none in our tests, it missed measured formation enthalpies by 0.05 eV per atom and volumes by 1.5% on average. Its competing phases and elements may have used any of our builds. Put on one zero, their energies agreed within 0.13 meV per atom in nine of ten, but about one magnetic run in fifty ended in another state."}, "notes": ["A learned potential took the relaxation's first steps, and DFT finished it. No distortion of lower symmetry was looked for, except any that an order of spins or orbitals brings, so the crystal may be unstable against one.", "The values with spin–orbit coupling rest on a further run, with no atom moved. All the others leave it out.", "The hull is built from a list of measured and predicted phases of these elements, in the same method. Most of those were relaxed by a learned potential and then loosely by DFT, which in a few left the potential's cell as it was.", "In our tests the cohesive energies of 22 transition metals missed by 0.4 eV per atom on average, and a compound carries its elements' errors in proportion.", "The states at the Fermi level are averaged over about 0.1 eV.", "A label such as Au1 counts that element's sites, in the structure's order.", "The formation energy is relative to fcc Ca, fcc Cu and fcc Au.", "Our list of phases has no other structure of this formula, so none was compared."], "structure": {"cell": {"a": 5.571, "b": 13.354, "c": 7.006, "beta": 112.01}, "sites": [["Ca", "2a", 0, 0, 0], ["Cu", "2d", 0, 0.5, 0.5], ["Au", "2c", 0, 0, 0.5], ["Au", "4e", 0.25, 0.25, 0], ["Au", "8j", 0.0965, 0.3947, 0.2196], ["Au", "8j", 0.1839, 0.1678, 0.352]], "relaxed_in": "r²SCAN", "before_relaxation": {"source": "a calculated one from the Alexandria database", "space_group": "C2/m", "cell": {"a": 5.477, "b": 13.711, "c": 7.184, "beta": 111.89}, "sites": [["Ca", "2a", 0, 0, 0], ["Cu", "2d", 0, 0.5, 0.5], ["Au", "2c", 0, 0, 0.5], ["Au", "4e", 0.25, 0.25, 0], ["Au", "8j", 0.0956, 0.3956, 0.217], ["Au", "8j", 0.1842, 0.1694, 0.3564]]}}, "values": {"formation_energy_eV_per_atom": -0.199, "energy_above_hull_meV_per_atom": 21, "cohesive_energy_eV_per_atom": 3.56, "band_gap_eV": 0.0, "states_at_fermi_level_per_eV_per_atom": 0.25, "unenhanced_sommerfeld_coefficient_mJ_per_K2_per_mol_of_atoms": 0.59, "density_g_per_cm3": 15.6, "volume_Å3_per_atom": 18.58, "magnetic_order": "none", "formation_energy_with_spin_orbit_eV_per_atom": -0.201, "band_gap_with_spin_orbit_eV": 0.0, "states_at_fermi_level_with_spin_orbit_per_eV_per_atom": 0.27, "dimensions_of_bonding": 3, "is_polar": false, "nearest_neighbours_Å": {"Cu–Au": 2.63, "Au–Au": 2.75, "Ca–Au": 3.2}, "neighbours": {"Ca": "18 Au at 3.20 to 3.62 Å and 2 Cu at 3.57 Å", "Cu": "10 Au (4 at 2.63, 2 at 2.79 and 4 at 2.80 Å) and 2 Ca at 3.57 Å [icosahedron]", "Au1": "8 Au (4 at 2.75 and 4 at 2.82 Å), 2 Cu at 2.79 Å and 2 Ca at 3.50 Å [icosahedron]", "Au2": "10 Au at 2.76 to 2.94 Å and 2 Ca at 3.62 Å [icosahedron]", "Au3": "1 Cu at 2.63 Å, 9 Au at 2.75 to 3.16 Å and 2 Ca at 3.40 and 3.46 Å [distorted icosahedron]", "Au4": "1 Cu at 2.80 Å, 12 Au at 2.82 to 3.55 Å and 1 Ca at 3.20 Å"}, "lowest_mixture_of_other_formulas": [{"formula": "CaAu6", "space_group": "C2/c", "share_of_atoms": 0.538, "formation_energy_eV_per_atom": -0.388, "structure_is_from": "OQMD"}, {"formula": "CuAu2", "space_group": "I4/mmm", "share_of_atoms": 0.231, "formation_energy_eV_per_atom": -0.046, "structure_is_from": "Alexandria"}, {"formula": "Au", "share_of_atoms": 0.231}], "energy_above_that_mixture_meV_per_atom": 21}, "notes_on_the_results": {"notes": ["No lower state came from starting with parallel spins."]}, "run_times": {"relaxation_and_ground_state": ["The learned potential PET-MAD, first guess at the structure, which DFT may not use (13 atoms): 11 s on 4 vCPUs (AMD EPYC).", "r²SCAN single point, 2 runs (13 atoms): 13 s (160 k-points, light settings) and 27 s (40 k-points, spin-polarised) on 4 vCPUs.", "r²SCAN single point, 3 runs (13 atoms): from 18 s (160 k-points, spin-polarised, light settings) to 27 s (420 k-points) on 16 vCPUs (Intel Xeon), summing to 64 s.", "r²SCAN relaxation, 2 runs (13 atoms): 19 s (192 k-points, 6 steps) and 23 s (420 k-points, 5 steps) on 16 vCPUs (AMD EPYC).", "r²SCAN single point with band energies (13 atoms, 240 k-points, bands at 294 k-points): 24 s on 16 vCPUs (AMD EPYC).", "r²SCAN single point with density of states (13 atoms, 96 k-points, 768-point k-mesh for the density of states): 36 s on 16 vCPUs (Intel Xeon).", "r²SCAN+SOC single point with density of states (13 atoms, 96 k-points, 768-point k-mesh for the density of states): 62 s on 16 vCPUs (AMD EPYC).", "Together these used 64 vCPU-minutes."]}}